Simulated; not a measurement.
{"formula": "Ta2Nb5Mo4", "space_group": "C2/m", "property": "plasma frequency and Fermi velocity", "method": {"name": "r²SCAN", "program": "The DFT code and BoltzTraP2 26.3.1", "known_error": "In our tests on 28 metals, its plasma frequencies missed the measured ones by 13% in the median and were mostly too high, most of all in the magnets Fe and FeSn, at 1.7 and 2.6 times the measured."}, "notes": ["BoltzTraP2 interpolated the bands from 7144 irreducible k-points. The sums over the Fermi surface are at 300 K, without spin–orbit coupling. The plasma frequency is Drude's, unscreened. All electrons are taken to have one mean free path λ, which isn't calculated. Correlations that make electrons heavier are left out."], "values": {"plasma_frequency_eV": 6.49, "rms_fermi_velocity_1e5_m_per_s": 5.84, "resistivity_times_mean_free_path_1e-16_ohm_m2": 7.4, "lowest_plasma_frequency_eV": 5.61, "highest_plasma_frequency_eV": 7.37, "resistivity_times_mean_free_path_along_best_axis_1e-16_ohm_m2": 5.82, "resistivity_times_mean_free_path_along_worst_axis_1e-16_ohm_m2": 10.0}, "structure": {"cell": {"a": 16.514, "b": 3.232, "c": 7.291, "beta": 105.86}, "sites": [["Ta", "4i", 0.0876, 0, 0.4505], ["Nb", "2a", 0, 0, 0], ["Nb", "4i", 0.1773, 0, 0.9084], ["Nb", "4i", 0.268, 0, 0.3576], ["Mo", "4i", 0.364, 0, 0.8176], ["Mo", "4i", 0.4539, 0, 0.2727]], "relaxed_in": "r²SCAN", "starting_structure": "a calculated one from the Alexandria database"}, "ground_state": {"method": "r²SCAN", "program": "dft", "energy_above_hull_meV_per_atom": 0, "magnetic_order": "none"}, "notes_on_the_results": {"notes": ["The plasma frequency is 7.37 eV along b, 6.36 at 6° from the normal to the ab plane and 5.61 at 6° from a, with a root mean square of 6.49. On their own k-mesh, these sums have 0.80 states per eV and atom at the Fermi level.", "The resistivity times λ is 5.82 × 10⁻¹⁶ Ω m² along b, 7.47 at 6° from c and 10.0 at 6° from the normal to the bc plane, with a harmonic mean of 7.40."]}, "run_times": {"this_property": ["r²SCAN single point with band energies, 15 runs (11 atoms, 240 k-points): from 10 s (bands at 128 k-points) to 35 s (bands at 1,191 k-points) on 16 vCPUs (AMD EPYC), summing to 6.2 min.", "BoltzTraP2, band interpolation and Boltzmann transport, 4 runs (11 atoms, 14 bands): from 9 s (128 irreducible k-points) to 39 s (2,269 irreducible k-points) on 4 vCPUs (AMD EPYC), summing to 69 s.", "BoltzTraP2, band interpolation and Boltzmann transport (11 atoms, 14 bands, 7,144 irreducible k-points): 2.1 min on 32 vCPUs (Intel Xeon).", "Together these used 2.8 vCPU-hours."]}}